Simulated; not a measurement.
{"formula": "Rb2TaCl4F2", "space_group": "C2/m", "property": "refractive index and optical absorption", "method": {"name": "r²SCAN+rVV10 by independent particles, moved to HSE06's gap, without excitons, local fields, phonons or spin–orbit coupling", "program": "dft", "known_error": "We have no test on magnets, and in our tests on 54 other crystals with direct gaps over 1.2 eV, it missed the refractive index measured below the gap by 3% on average."}, "notes": ["In a magnet one shift for all transitions is crude, and those within an ion's own shell, which colour many such crystals, are missing.", "Spin–orbit coupling, which is left out, may change the gap and this spectrum.", "The onsets share the error of HSE06's gap. In our one test on a magnet of a 4d or 5d metal HSE06's gap was about 2 eV wider than the measured one, and in 44 magnetic insulators of 3d metals it missed by 0.7 eV on average.", "The remaining notes are on the crystal's structure and ground state.", "Without a U, the gap in r²SCAN+rVV10 of a compound with moments on an open d shell can be several times too narrow.", "The magnetic orders were compared without spin–orbit coupling, which is strong on Ta, and can change which is lowest.", "r²SCAN+rVV10 can choose the wrong magnetic order, or give one to a crystal that really has none."], "caution": "Some of these results are doubtful; see the notes after them.", "values": {"refractive_index_at_long_wavelengths": 1.68, "electronic_permittivity": 2.84, "refractive_index_at_589_nm": 1.72, "refractive_index_at_589_nm_by_polarisation": {"at 6° from a": 1.64, "along b": 1.76, "nearly perpendicular to the ab plane": 1.76}, "birefringence_at_long_wavelengths": 0.099, "birefringence_at_589_nm": 0.126, "abbe_number": null, "onset_of_direct_absorption_at_1_per_μm_eV": 2.83, "onset_above_band_gap_eV": 0.35, "onset_of_direct_absorption_at_10_per_μm_eV": 2.87, "direct_absorption_at_589_nm_per_μm": 0, "efficiency_of_an_ideal_solar_cell_0.5_μm_thick_by_direct_absorption_percent": 2.6}, "structure": {"cell": {"a": 8.958, "b": 10.061, "c": 6.73, "beta": 131.56}, "sites": [["Rb", "4g", 0, 0.2181, 0], ["Ta", "2c", 0, 0, 0.5], ["Cl", "4h", 0, 0.2432, 0.5], ["Cl", "4i", 0.2851, 0, 0.9775], ["F", "4i", 0.1674, 0, 0.4175]], "relaxed_in": "r²SCAN+rVV10", "starting_structure": "a calculated one, made by putting other elements into a structure from the Materials Project or the Crystallography Open Database and relaxing it with the learned potential PET-OMat"}, "ground_state": {"method": "r²SCAN+rVV10", "program": "dft", "energy_above_hull_meV_per_atom": 14, "magnetic_order": "antiferromagnetic"}, "notes_on_the_results": {"notes": ["Every transition is moved up by 1.08 eV, which makes the least direct gap 2.49 eV, as in HSE06. That is also its band gap, to within 0.02 eV.", "The transition across r²SCAN+rVV10's least direct gap is forbidden or nearly so: its Kane energy 2|p|²/m is under 0.01 eV. No transition at that point up to 3.0 eV higher has a mean Kane energy of 1 eV.", "Direct absorption that is under 1 per μm, but can still matter in a thick piece, begins at the least direct gap of 2.49 eV.", "Some polarisation reaches 1 per μm at 2.83 eV, but from 3.03 to 5.76 eV none does, and only at 6.04 eV do they all. The first polarisation lies perpendicular to the ab plane and the last at 11° from a, 80° apart. In between, the strongest absorption falls back to 0.00 per μm, at 3.24 eV.", "Up to 9 eV, the mean ε₂, smoothed by 0.1 eV, has peaks of 0.63 at 2.9 eV and 2.2 at 6.4 eV.", "The mean index rises by 0.0491 from 656 to 486 nm, for an Abbe number of 14.6, which doesn't count, since the crystal absorbs at or near those wavelengths.", "Sunlight (AM1.5G) offers 6.4 mA/cm² above the band gap of 2.48 eV, of which a film 500 nm thick on a mirror, with no reflection at its front, absorbs 1.3. With only the radiative loss of a perfect absorber with that gap, a film's efficiency would be 2.6%.", "A weaker band lies below the main absorption, and the onset at 1 per μm may be either's."]}, "run_times": {"this_property": ["HSE06 single point with band energies (18 atoms, 16 k-points, bands at 4 k-points, spin-polarised): 32 s on 16 vCPUs (AMD EPYC).", "r²SCAN+rVV10 single point with independent-particle optics (18 atoms, 96 k-points, 48-point k-mesh for the optics, 166 bands, k·p interpolation between the k-points, spin-polarised): 48 s on 16 vCPUs (AMD EPYC).", "r²SCAN+rVV10 single point with independent-particle optics (18 atoms, 96 k-points, 1 k-point for the optics, 37 empty bands, spin-polarised): 40 s on 16 vCPUs (Intel Xeon).", "Together these used 32 vCPU-minutes."]}}